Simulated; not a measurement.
{"formula": "PbNiSi2O6", "space_group": "C2/c", "property": "orbital make-up of the electronic states", "method": {"name": "r²SCAN+U (U = 2.4 eV on Ni), with Löwdin's projections of the states", "program": "our DFT code", "known_error": "In our tests on eleven compounds of Cr to Ni, VASP's U, which acts on other orbitals than our DFT code's, gave the d states 1 to 9 points more of the valence edge, in one made the lowest empty state another band's, and moved the d states' centre up by up to 0.4 eV and the anion's p down by up to 0.6 in the five where those were compared, while another choice of orbitals often changes a share by 10 to 60% of itself."}, "notes": ["Our DFT code projects the states on free atoms' orbitals, made orthogonal by Löwdin's method, and our own script averages over energy, so counts and shares are approximate.", "A shell's centre is the mean energy of the middle 80% of its filled states, over all its element's atoms, and its marks are the means around their 10% and 90% points. Its count includes its share of the bonds, so a formally empty shell has one too.", "What a shell has below the lowest energy that is counted, as in the 2s bands of N, O and F, is left out, so its count can be short.", "Energies are from the valence-band top, and states are counted down to −12 eV, or −17 for Pb 6s. A shell may have gaps between its marks, so its centre is a mean and needn't be a level. Weight in a distant band can pull a mark far out, and the centre too.", "The U lowers the filled states of the shell that it acts on and raises the empty ones, so these figures depend on its size.", "The shares of the highest filled and the lowest empty state are means over any states that are degenerate with them. Those within 0.3 eV can differ, since a flatter band nearby can outweigh that state.", "The rest of the states lies in shells that aren't named, such as most elements' outer s, or in no orbital, as between the atoms. Most metals' empty p shells aren't projected on, so their neighbours' counts and shares take in part of that weight.", "These states are calculated without spin–orbit coupling, which would split Pb 6p.", "The remaining notes are on the crystal's structure and ground state.", "In our tests on oxides of divalent Mn or Ni, the gap in r²SCAN with a U was mostly too narrow, by up to 1.8 eV.", "r²SCAN+U can choose the wrong magnetic order, or give one to a crystal that really has none."], "values": {"filled_shells": {"Pb 6s": {"electrons_per_atom": 1.9, "centre_eV": -4.98, "lower_mark_eV": -7.6, "upper_mark_eV": -0.3}, "Pb 6p": {"electrons_per_atom": 0.8, "centre_eV": -3.75, "lower_mark_eV": -5.8, "upper_mark_eV": -1.3}, "Ni 3d": {"electrons_per_atom": 8.2, "centre_eV": -2.74, "lower_mark_eV": -5.4, "upper_mark_eV": -1.1}, "Si 3p": {"electrons_per_atom": 0.9, "centre_eV": -5.31, "lower_mark_eV": -7.9, "upper_mark_eV": -2.1}, "O 2p": {"electrons_per_atom": 5.1, "centre_eV": -3.43, "lower_mark_eV": -6.9, "upper_mark_eV": -1.0}}, "shares_within_0.3_eV_of_the_valence_band_top_percent": {"O 2p": 66, "Pb 6s": 20, "Ni 3d": 8, "Pb 6p": 2, "Si 3p": 1, "the rest": 2}, "shares_within_0.3_eV_of_the_conduction_band_bottom_percent": {"Ni 3d": 83, "O 2p": 8, "Pb 6p": 3, "Si 3p": 1, "the rest": 5}, "shares_of_the_highest_filled_state_percent": {"O 2p": 72, "Pb 6s": 19, "Ni 3d": 5, "Pb 6p": 2, "the rest": 2}, "shares_of_the_lowest_empty_state_percent": {"Ni 3d": 75, "Pb 6p": 10, "O 2p": 5, "Si 3p": 1, "the rest": 9}}, "structure": {"cell": {"a": 9.903, "b": 9.231, "c": 5.317, "beta": 105.11}, "sites": [["Pb", "4e", 0, 0.2102, 0.25], ["Ni", "4e", 0, 0.5944, 0.25], ["Si", "8f", 0.2171, 0.0895, 0.7879], ["O", "8f", 0.1129, 0.4213, 0.1355], ["O", "8f", 0.147, 0.2452, 0.712], ["O", "8f", 0.161, 0.0148, 0.0244]], "relaxed_in": "r²SCAN+U (U = 2.4 eV on Ni)", "starting_structure": "a calculated one from the Open Quantum Materials Database"}, "ground_state": {"method": "r²SCAN+U", "program": "our DFT code", "energy_above_hull_meV_per_atom": 20, "magnetic_order": "antiferromagnetic"}, "run_times": {"this_property": ["Our DFT code, r²SCAN+U single point with density of states (40 atoms, 45 k-points, 396-point k-mesh for the density of states, spin-polarised): 15 min on 16 vCPUs (Intel Xeon)."]}}